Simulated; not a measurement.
{"formula": "NiCuAuZn", "space_group": "Pmmm", "property": "orbital make-up of the electronic states", "method": {"name": "r²SCAN, with Löwdin's projections of the states", "program": "our DFT code", "known_error": "In our tests on 61 crystals, our DFT code and VASP agreed within 0.05 eV on a centre and 1 point on a share nine times in ten, but another choice of orbitals often changes a share by 10 to 60% of itself, and typically moves a centre by 0.1 eV, or by 0.3 for an early metal's d and 0.7 for a metal's p."}, "notes": ["Our DFT code projects the states on free atoms' orbitals, made orthogonal by Löwdin's method, and our own script averages over energy, so counts and shares are approximate.", "A shell's centre is the mean energy of the middle 80% of its filled states, over all its element's atoms, and its marks are the means around their 10% and 90% points. Its count includes its share of the bonds, so a formally empty shell has one too.", "In our tests against measurement (in arXiv:1505.05245 and arXiv:2007.11150), r²SCAN put the d states of Zn and Cd 1.6 to 3.2 eV too high.", "Energies are from the Fermi level, and states are counted down to −12 eV, or −17 for Zn 3d. A shell may have gaps between its marks, so its centre is a mean and needn't be a level. Weight in a distant band can pull a mark far out, and the centre too.", "Densities of states are of both spins, and are converged to about 5%, except beside narrow peaks and in dips. Those at the Fermi level are averaged over about 0.1 eV, so beside a steep edge they take in its tail.", "These states are calculated without spin–orbit coupling, which would split Au 5d."], "caution": "Some of these results are doubtful; see the notes after them.", "structure": {"cell": {"a": 3.686, "b": 3.716, "c": 3.827}, "sites": [["Ni", "1a", 0, 0, 0], ["Cu", "1d", 0.5, 0, 0.5], ["Au", "1g", 0, 0.5, 0.5], ["Zn", "1f", 0.5, 0.5, 0]], "relaxed_in": "r²SCAN", "starting_structure": "a calculated one from the Alexandria database"}, "values": {"filled_shells": {"Ni 3d": {"electrons_per_atom": 9.0, "centre_eV": -1.35, "lower_mark_eV": -3.3, "upper_mark_eV": -0.7}, "Cu 3d": {"electrons_per_atom": 9.8, "centre_eV": -2.89, "lower_mark_eV": -4.5, "upper_mark_eV": -1.7}, "Au 5d": {"electrons_per_atom": 9.7, "centre_eV": -5.31, "lower_mark_eV": -7.0, "upper_mark_eV": -2.8}, "Zn 3d": {"electrons_per_atom": 10.0, "centre_eV": -7.55, "lower_mark_eV": -7.9, "upper_mark_eV": -6.4}}, "states_at_the_fermi_level_per_eV_per_atom": 0.25, "mean_states_per_eV_per_atom_in_ranges_from_the_fermi_level": {"−1.5 to 0 eV": 1.51, "−0.3 to 0 eV": 0.27, "0 to 0.3 eV": 0.26, "0 to 1.5 eV": 0.3}, "shares_at_the_fermi_level_percent": {"Ni 3d": 36, "Cu 3d": 8, "Au 5d": 5, "Zn 3d": 1, "the rest": 51}, "states_at_the_fermi_level_per_eV_per_atom_of_its_element": {"Ni 3d": 0.36, "Cu 3d": 0.078, "Au 5d": 0.046, "Zn 3d": 0.006}}, "ground_state": {"method": "r²SCAN", "program": "our DFT code", "energy_above_hull_meV_per_atom": 15, "magnetic_order": "none"}, "notes_on_the_results": {"notes": ["Within 1.5 eV of the Fermi level the density of states, per eV and atom and averaged over about 0.1 eV, is highest (3.21) at −1.25 eV. It stays above half of that from −1.58 to −0.88 eV, which reaches beyond those 1.5 eV. Within 1.5 eV of the Fermi level it is lowest (0.24) at −0.05 eV.", "The rest of the states lies in shells that aren't named, such as most elements' outer s, or in no orbital, as between the atoms. At the Fermi level it is so large that the named shells are a poor description. Most metals' empty p shells aren't projected on, so their neighbours' counts and shares take in part of that weight."]}, "run_times": {"this_property": ["Our DFT code, r²SCAN single point with density of states (4 atoms, 900 k-points, 5,508-point k-mesh for the density of states): 46 s on 4 vCPUs (AMD EPYC)."]}}